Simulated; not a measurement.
{"formula": "Cs3In2F9", "space_group": "P-3m1", "property": "band gap", "method": {"name": "HSE06, without phonons or spin–orbit coupling, but for the values that name the coupling", "program": "dft"}, "structure": {"cell": {"a": 6.269, "c": 8.119}, "sites": [["Cs", "1a", 0, 0, 0], ["Cs", "2d", "1/3", "2/3", 0.3736], ["In", "2d", "1/3", "2/3", 0.8499], ["F", "3e", 0.5, 0, 0], ["F", "6i", 0.1783, 0.8217, 0.7117]], "relaxed_in": "r²SCAN", "starting_structure": "a calculated one, made by putting other elements into a structure from the Materials Project or the Crystallography Open Database and relaxing it with the learned potential PET-OMat"}, "values": {"band_gap_eV": 6.18, "gap_type": "direct", "valence_top_at": "Γ", "conduction_bottom_at": "Γ", "least_direct_gap_eV": 6.18, "band_gap_with_spin_orbit_eV": 6.15}, "ground_state": {"method": "r²SCAN", "program": "dft", "energy_above_hull_meV_per_atom": 48, "band_gap_eV": 4.86, "magnetic_order": "none"}, "notes_on_the_results": {"notes": ["The gap with spin–orbit coupling is HSE06's, less the 0.03 eV that the coupling takes from the gap in r²SCAN on this structure."], "on_the_method": {"known_error": "In our tests on 19 halides to which it gave over 6 eV, HSE06 was 2 eV narrower than the measured gap on average."}}, "run_times": {"this_property": ["HSE06 single point with band energies (14 atoms, 18 k-points, bands at 2 k-points): 9 s on 16 vCPUs (AMD EPYC).", "r²SCAN+SOC single point with band energies (14 atoms, 36 k-points, with a search for the band edges over many further k-points): 12 s on 16 vCPUs (Intel Xeon).", "Together these used 5.6 vCPU-minutes.", "Of these, the runs added for a study of the band edges with spin–orbit coupling (methods run: r²SCAN+SOC) used 3.2 vCPU-minutes.", "A calculation may also rest on runs that weren't added for it."]}}